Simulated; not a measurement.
{"formula": "ScHf2As3", "space_group": "C2/m", "property": "orbital make-up of the electronic states", "method": {"name": "r²SCAN, with Löwdin's projections of the states", "program": "our DFT code", "known_error": "In our tests on 61 crystals, our DFT code and VASP agreed within 0.05 eV on a centre and 1 point on a share nine times in ten, but another choice of orbitals often changes a share by 10 to 60% of itself, and typically moves a centre by 0.1 eV, or by 0.3 for an early metal's d and 0.7 for a metal's p."}, "notes": ["Our DFT code projects the states on free atoms' orbitals, made orthogonal by Löwdin's method, and our own script averages over energy, so counts and shares are approximate.", "A shell's centre is the mean energy of the middle 80% of its filled states, over all its element's atoms, and its marks are the means around their 10% and 90% points. Its count includes its share of the bonds, so a formally empty shell has one too.", "Energies are from the Fermi level, and states are counted down to −17 eV. A shell may have gaps between its marks, so its centre is a mean and needn't be a level. Weight in a distant band can pull a mark far out, and the centre too.", "Densities of states are of both spins, and are converged to about 5%, except beside narrow peaks and in dips. Those at the Fermi level are averaged over about 0.1 eV, so beside a steep edge they take in its tail.", "The rest of the states lies in shells that aren't named, such as most elements' outer s, or in no orbital, as between the atoms. Most metals' empty p shells aren't projected on, so their neighbours' counts and shares take in part of that weight.", "The d shell of Sc is wide enough to take in part of the neighbours' states, so its weight in the filled states and at the Fermi level can be too high.", "These states are calculated without spin–orbit coupling, which would split Hf 5d."], "values": {"filled_shells": {"Sc 3d": {"electrons_per_atom": 1.8, "centre_eV": -2.84, "lower_mark_eV": null, "upper_mark_eV": -0.5}, "Hf 5d": {"electrons_per_atom": 3.0, "centre_eV": null, "lower_mark_eV": null, "upper_mark_eV": -0.5}, "As 4s": {"electrons_per_atom": 1.5, "centre_eV": -11.62, "lower_mark_eV": -12.5, "upper_mark_eV": -10.0}, "As 4p": {"electrons_per_atom": 3.9, "centre_eV": -3.62, "lower_mark_eV": -5.5, "upper_mark_eV": -2.2}}, "states_at_the_fermi_level_per_eV_per_atom": 0.33, "mean_states_per_eV_per_atom_in_ranges_from_the_fermi_level": {"−1.5 to 0 eV": 0.25, "−0.3 to 0 eV": 0.33, "0 to 0.3 eV": 0.38, "0 to 1.5 eV": 0.61}, "shares_at_the_fermi_level_percent": {"Hf 5d": 60, "Sc 3d": 23, "As 4p": 11, "the rest": 6}, "states_at_the_fermi_level_per_eV_per_atom_of_its_element": {"Sc 3d": 0.45, "Hf 5d": 0.59, "As 4s": 0.003, "As 4p": 0.072}}, "structure": {"cell": {"a": 14.484, "b": 3.834, "c": 9.246, "beta": 106.72}, "sites": [["Sc", "2a", 0, 0, 0], ["Sc", "2d", 0, 0.5, 0.5], ["Hf", "4i", 0.1676, 0, 0.8332], ["Hf", "4i", 0.3313, 0, 0.6651], ["As", "4i", 0.1397, 0, 0.5263], ["As", "4i", 0.1947, 0, 0.1383], ["As", "4i", 0.4718, 0, 0.1958]], "relaxed_in": "r²SCAN", "starting_structure": "a calculated one from the Alexandria database"}, "ground_state": {"method": "r²SCAN", "program": "our DFT code", "energy_above_hull_meV_per_atom": 39, "magnetic_order": "none"}, "notes_on_the_results": {"notes": ["Part of Hf 5d lies far down, among the s bands, which pull its lower mark down to −9.0 eV, and can pull its centre too, which comes out at −3.32 eV, so neither is given as a value.", "Part of Sc 3d lies far down, among the s bands, which pull its lower mark down to −7.9 eV, so that isn't given as a value.", "Within 1.5 eV of the Fermi level the density of states, per eV and atom and averaged over about 0.1 eV, is highest (0.93) at the upper end of that range. Within 1.5 eV of the Fermi level it is lowest (0.11) at −1.40 eV."]}, "run_times": {"this_property": ["Our DFT code, r²SCAN single point with density of states (12 atoms, 400 k-points, 2,592-point k-mesh for the density of states): 3.7 min on 16 vCPUs (Intel Xeon)."]}}